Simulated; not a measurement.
{"formula": "CsZnAlAs2", "space_group": "Cmme", "property": "band gap under pressure", "method": {"name": "r²SCAN+rVV10, from cells of slightly less and more volume with the shape and atoms relaxed, at 0 K", "program": "dft", "known_error": "In our tests of r²SCAN on nine mostly stiff crystals without moments, the gap's dE/d ln V was on average 1.0 eV from the measured one and its dE/dP 7 meV per GPa, though a soft crystal's error per GPa can be many times that."}, "notes": ["The remaining notes are on the crystal's structure and ground state.", "The gap in r²SCAN+rVV10 is typically 20 to 30% too narrow, by our tests."], "caution": "Some of these results are doubtful; see the notes after them.", "values": {"gap_slope_with_pressure_meV_per_GPa": -56.0, "gap_slope_with_log_volume_eV": 1.37, "least_direct_gap_slope_with_log_volume_eV": 0.92, "hydrostatic_bulk_modulus_GPa": 24.5}, "structure": {"cell": {"a": 6.164, "b": 14.785, "c": 6.17}, "sites": [["Cs", "4g", 0, 0.25, 0.2342], ["Zn", "4c", 0, 0, 0], ["Al", "4b", 0.25, 0, 0.5], ["As", "8m", 0, 0.1002, 0.7121]], "relaxed_in": "r²SCAN+rVV10", "starting_structure": "a calculated one from the Alexandria database"}, "ground_state": {"method": "r²SCAN+rVV10", "program": "dft", "energy_above_hull_meV_per_atom": 70, "band_gap_eV": 1.23, "magnetic_order": "none"}, "notes_on_the_results": {"notes": ["With 2% less and more volume (steps of 0.02 in ln V), and the shape and atoms relaxed, the pressure changes by +0.52 and −0.46 GPa, which is a bulk modulus of 24.5 GPa. Each 1% of volume changes a by 0.35%, b by 0.42% and c by 0.23%.", "The r²SCAN+rVV10 gap changes by −28 meV when squeezed and by +27 meV when stretched, so dE/d ln V is 1.37 eV and dE/dP is −56.0 meV per GPa.", "The least direct gap changes by −18 meV when squeezed and by +18 meV when stretched, so its dE/d ln V is 0.92 eV and its dE/dP is −37.5 meV per GPa.", "A slope of under 1 eV in the volume is within the method's error, so even its sign is unsure.", "The remaining notes are on the crystal's structure and ground state.", "The crystal lies 70 meV per atom above another structure of this formula, one from our own calculations in space group I-4m2."]}, "run_times": {"this_property": ["r²SCAN+rVV10 relaxation in a fixed cell, 6 runs (10 atoms, 144 k-points): from 8 s (1 step) to 28 s (4 steps) on 16 vCPUs (Intel Xeon), summing to 1.7 min.", "r²SCAN+rVV10 single point with band energies, 3 runs (10 atoms, 36 k-points): from 20 s (bands at 36 k-points) to 22 s (bands at 29 k-points) on 4 vCPUs (Intel Xeon), summing to 63 s.", "Together these used 31 vCPU-minutes."]}}